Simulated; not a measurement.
{"formula": "CoGa3", "space_group": "P4_2/mnm", "property": "relaxed structure and ground state", "method": {"name": "revPBE+D3", "program": "dft", "in_general": "The crystal is relaxed with density functional theory in a plane-wave PAW code, using revPBE+D3, with spin. That is revPBE, a GGA functional, with the D3(BJ) correction for dispersion forces. DFT starts from a learned potential's guess (PET-MAD or PET-OMat) where that lies near the starting structure, and from the starting structure too where the guess goes far. A few collinear magnetic orders are tried wherever a moment survives, and the relaxation keeps the starting symmetry unless such an order lowers it. All this is at 0 K, for perfectly ordered crystals, without zero-point energy, spin–orbit coupling or a Hubbard U."}, "structure": {"cell": {"a": 6.184, "c": 6.328}, "sites": [["Co", "4f", 0.1532, 0.1532, 0], ["Ga", "4c", 0, 0.5, 0], ["Ga", "8j", 0.3489, 0.3489, 0.2525]], "relaxed_in": "revPBE+D3", "starting_structure": "a measured one from the Crystallography Open Database", "before_relaxation": {"space_group": "P4_2/mnm", "cell": {"a": 6.23, "c": 6.431}, "sites": [["Co", "4f", 0.1538, 0.1538, 0], ["Ga", "4c", 0, 0.5, 0], ["Ga", "8j", 0.348, 0.348, 0.2546]]}}, "values": {"volume_Å3_per_atom": 15.12, "density_g_per_cm3": 7.36, "formation_energy_eV_per_atom": -0.282, "band_gap_eV": 0.0, "magnetic_order": "none"}, "measured": ["Measured at an unlisted temperature: a = 6.230 Å and c = 6.431 Å (Journal of Solid State Chemistry 164, 100, 2002; COD 1536084). The relaxed volume is 3.0% smaller. In the measured cell, the relaxed fractional coordinates put every atom within 0.02 Å of its measured place."], "notes_on_the_results": {"notes": ["Relaxed CoGa₃: space group P4_2/mnm, 16 atoms in the primitive cell, 15.12 Å³ per atom, 7.36 g/cm³", "Neighbours: Co has 8 Ga (4 at 2.34 and 4 at 2.45 Å) and 1 Co at 2.68 Å. Ga1 has 2 Co at 2.34 Å (180° apart) and 8 Ga (4 at 2.82 and 4 at 2.84 Å). Ga2 has 3 Co (1 at 2.34 and 2 at 2.45 Å) and 5 Ga (1 at 2.64, 2 at 2.82 and 2 at 2.84 Å).", "Formation energy: −0.282 eV per atom, from ferromagnetic hcp Co (space group P6_3/mmc) and α-Ga (space group Cmce).", "Magnetism: no moments. No lower state came from starting with parallel or opposed spins.", "Band gap (revPBE+D3): none, so it is a metal. Its electrons could fill whole bands, but these overlap the next by at least 0.75 eV. The density of states at the Fermi level, averaged over about 0.1 eV, is 0.21 per eV per atom."]}, "run_times": {"this_calculation": ["revPBE+D3 single point, 9 runs: from 6 s (16 atoms, 128 k-points, light settings) to 60 s (16 atoms, 128 k-points, spin-polarised, light settings) on 4 vCPUs (AMD EPYC), summing to 3.7 min.", "revPBE+D3 single point (32 atoms, 64 k-points, spin-polarised, light settings): 11 s on 16 vCPUs (AMD EPYC).", "revPBE+D3 relaxation (16 atoms, 150 k-points, 7 steps): 35 s on 4 vCPUs (AMD EPYC).", "revPBE+D3 single point with band energies, 2 runs (16 atoms, 200 k-points): 7 s (bands at 100 k-points) and 13 s (bands at 295 k-points) on 16 vCPUs (AMD EPYC).", "revPBE+D3 single point with band energies, 2 runs (16 atoms, 200 k-points): 10 s (bands at 9 k-points) and 14 s (bands at 17 k-points) on 4 vCPUs (AMD EPYC).", "s-dftd3, D3 dispersion energies at several volumes (16 atoms): 1 s on 4 vCPUs (AMD EPYC).", "Together these used 27 vCPU-minutes."]}}